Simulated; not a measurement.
{"formula": "Na2NiInF7", "space_group": "Pnma", "property": "effective masses", "method": {"name": "r²SCAN+U without spin–orbit coupling or phonons, as the bare bands' conductivity masses, averaged over each edge's carriers at 300 K", "program": "The DFT code and BoltzTraP2 26.3.1"}, "notes": ["A carrier's mass is the harmonic mean over directions.", "The distance to the next band is the least at one k-point, among the states within 0.1 eV of the edge.", "Spin–orbit coupling on its heavy atoms can change the masses markedly.", "The moments are held in their order, which a real crystal may have lost at 300 K. Another order, even of nearly the same energy, can halve or double a heavy mass.", "These masses can depend strongly on the U, and with the same U two codes differed by a quarter in one of our tests. Real carriers in such a crystal may hop as small polarons, which are left out.", "The remaining notes are on the crystal's structure and ground state.", "In our tests on five chlorides and bromides, the gap in r²SCAN with a U was up to 1.5 eV too narrow. We have tested no fluoride, whose gap may be several eV too narrow.", "r²SCAN+U can choose the wrong magnetic order, or give one to a crystal that really has none."], "caution": "Some of these results are doubtful; see the notes after them.", "structure": {"cell": {"a": 10.249, "b": 7.311, "c": 7.458}, "sites": [["Na", "4a", 0, 0, 0], ["Na", "4c", 0.232, 0.25, 0.2542], ["Ni", "4b", 0, 0, 0.5], ["In", "4c", 0.2279, 0.25, 0.7271], ["F", "4c", 0.0742, 0.25, 0.4894], ["F", "4c", 0.1387, 0.25, 0.9781], ["F", "4c", 0.3472, 0.25, 0.5055], ["F", "8d", 0.1325, 0.5528, 0.3119], ["F", "8d", 0.128, 0.509, 0.7022]], "relaxed_in": "r²SCAN+U (U = 2.4 eV on Ni)", "starting_structure": "a calculated one from the Materials Project"}, "values": {"electron_mass_mₑ": 0.6, "electron_masses_by_direction_mₑ": {"along a": 0.59, "along b": 0.6, "along c": 0.61}, "electron_density_of_states_mass_mₑ": 0.59, "effective_density_of_conduction_states_at_300_K_per_cm3": 1.1e+19, "conduction_bottom_at": "Γ", "distance_to_the_next_conduction_band_of_its_spin_eV": 0.85, "hole_mass_mₑ": 7.3, "hole_masses_by_direction_mₑ": {"along b": 3.1, "along a": 16, "along c": 30}, "hole_density_of_states_mass_mₑ": 8.7, "effective_density_of_valence_states_at_300_K_per_cm3": 6.5e+20, "valence_top_at": "Γ", "distance_to_the_next_valence_band_of_its_spin_eV": 0.0}, "ground_state": {"method": "r²SCAN+U", "program": "dft", "energy_above_hull_meV_per_atom": 0, "magnetic_order": "antiferromagnetic"}, "notes_on_the_results": {"on_the_method": {"known_error": "We have no test on magnets or on bands as narrow as its holes', whose masses depend strongly on the functional and the U, and whose real carriers often hop as small polarons."}}, "run_times": {"this_property": ["r²SCAN+U single point with band energies, 7 runs (44 atoms, 72 k-points, spin-polarised): from 49 s (bands at 36 k-points) to 3.5 min (bands at 218 k-points) on 16 vCPUs (AMD EPYC), summing to 16 min.", "BoltzTraP2, band interpolation and Boltzmann transport (44 atoms, 22 bands, 399 irreducible k-points): 5 s on 4 vCPUs (AMD EPYC).", "Together these used 4.2 vCPU-hours."]}}